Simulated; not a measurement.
{"formula": "Ta5Ge3", "space_group": "I4/mcm", "property": "relaxed structure and ground state", "method": {"name": "AM05", "program": "VASP 6.6.1", "in_general": "The crystal is relaxed with density functional theory in VASP, a plane-wave PAW code, using AM05, a GGA functional, with spin. DFT starts from a learned potential's guess (PET-MAD or PET-OMat) where that lies near the starting structure, and from the starting structure too where the guess goes far. A few collinear magnetic orders are tried wherever a moment survives, and the relaxation keeps the starting symmetry unless such an order lowers it. All this is at 0 K, for perfectly ordered crystals, without zero-point energy, spin–orbit coupling, a Hubbard U or long-range dispersion forces. VASP gives the energies, forces and stresses, and our own optimiser moves the atoms and the cell, with the stress corrected for the finite cutoff."}, "structure": {"cell": {"a": 6.589, "c": 11.947}, "sites": [["Ta", "4c", 0, 0, 0], ["Ta", "16l", 0.1609, 0.6609, 0.1539], ["Ge", "4a", 0, 0, 0.25], ["Ge", "8h", 0.3641, 0.8641, 0]], "relaxed_in": "AM05", "starting_structure": "a calculated one from the Materials Project", "before_relaxation": {"space_group": "I4/mcm", "cell": {"a": 6.635, "c": 12.017}, "sites": [["Ta", "4c", 0, 0, 0], ["Ta", "16l", 0.1608, 0.6608, 0.1538], ["Ge", "4a", 0, 0, 0.25], ["Ge", "8h", 0.3641, 0.8641, 0]]}}, "values": {"volume_Å3_per_atom": 16.21, "density_g_per_cm3": 14.38, "formation_energy_eV_per_atom": -0.441, "band_gap_eV": 0.0, "magnetic_order": "none"}, "notes_on_the_results": {"notes": ["Relaxed Ta₅Ge₃: space group I4/mcm, 16 atoms in the primitive cell, 16.21 Å³ per atom, 14.38 g/cm³", "Neighbours: Ta1 has 6 Ge (4 at 2.56 and 2 at 2.99 Å) and 8 Ta at 3.08 Å. Ta2 has 5 Ge (1 at 2.64, 2 at 2.69 and 2 at 2.73 Å) and 10 Ta at 2.83 to 3.50 Å. Ge1 has 10 Ta (8 at 2.73 and 2 at 2.99 Å). Ge2 has 1 Ge at 2.53 Å and 8 Ta (2 at 2.56, 2 at 2.64 and 4 at 2.69 Å).", "Formation energy: −0.441 eV per atom, from bcc Ta (space group Im-3m) and Ge (space group Fd-3m).", "Magnetism: no moments. No lower state came from starting with parallel spins.", "Band gap (AM05): none, so it is a metal. The density of states at the Fermi level, averaged over about 0.1 eV, is 0.42 per eV per atom."]}, "run_times": {"this_calculation": ["VASP, AM05 single point, 4 runs (16 atoms): from 46 s (16 k-points, spin-polarised, light settings) to 1.7 min (5×5×5 k-mesh, spin-polarised, light settings) on 32 vCPUs, summing to 4.9 min.", "The learned potential PET-OMat, finite-difference Hessian to precondition DFT's relaxation, 2 runs (16 atoms): 10 to 11 s each on 4 vCPUs (AMD EPYC).", "VASP, AM05 relaxation, 2 runs (16 atoms, 4 steps): 3.2 min (75 k-points) and 4.7 min (200 k-points) on 32 vCPUs (AMD EPYC).", "VASP, AM05 single point with band energies (16 atoms, 200 k-points, bands at 61 k-points): 3.8 min on 32 vCPUs (AMD EPYC).", "Together these used 8.9 vCPU-hours."]}}